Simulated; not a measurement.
{"formula": "Ga3AlO6", "space_group": "R-3", "property": "pair of antisites", "of": {"defect": "Al and Ga on each other's sites", "charge": 0}, "method": {"name": "r²SCAN supercell, relaxed in a fixed cell", "program": "dft", "known_error": "It wasn't checked against measurement; in seven tests a larger cell changed it by up to 0.34 eV, and may change it by more where the two atoms aren't neighbours or leave their sites."}, "notes": ["Two nearby atoms of unlike elements, from among Al and Ga, were exchanged in a supercell of 140 atoms that repeats every 11.7 Å, and all atoms were relaxed in the fixed cell.", "Only the neutral defect was calculated, though in a crystal with a gap a charged one may cost less.", "An element's sites are numbered in the order in which the structure lists them.", "The remaining notes are on the crystal's structure and ground state.", "The gap in r²SCAN is typically 20 to 30% too narrow, by our tests."], "values": {"energy_to_exchange_two_nearby_atoms_eV": -0.04}, "structure": {"cell": {"a": 4.929, "c": 26.675}, "sites": [["Ga", "6c", 0, 0, 0.0737], ["Ga", "6c", 0, 0, 0.1784], ["Ga", "6c", 0, 0, 0.3213], ["Al", "6c", 0, 0, 0.4258], ["O", "18f", 0.001, 0.2994, 0.3759], ["O", "18f", 0.0109, 0.6955, 0.1246]], "relaxed_in": "r²SCAN", "starting_structure": "an ordered model of a disordered alloy, made by putting other elements into a structure from the Materials Project or the Crystallography Open Database and relaxing it with the learned potential PET-OMat"}, "ground_state": {"method": "r²SCAN", "program": "dft", "energy_above_hull_meV_per_atom": 21, "magnetic_order": "none"}, "notes_on_the_results": {"notes": ["The cheapest pair is Al–Ga1 (2.89 Å), whose exchange takes −0.04 eV. Since that is below zero, the crystal is lower with some atoms exchanged than in this order.", "The mean distance to the atoms that were nearest to each site goes from 1.93 to 1.99 Å with Ga on Al's site (6 O, which end at 1.91 to 2.07 Å) and from 1.98 to 1.92 Å with Al on Ga1's site (6 O).", "The crystal's gap in r²SCAN is 4.21 eV, and the swap leaves no level deep in it, and no free electrons or holes.", "A learned potential (PET-OMat) gave DFT its first guesses, and found no other low minimum by pushing the atoms around this pair, leaving aside any in which it goes back. Also relaxed: Al–Ga3 (2.79 Å), 0.06 eV higher; Al–Ga2 (3.30 Å), 0.11 eV higher; Al–Ga2 (3.65 Å), 0.13 eV higher."]}, "run_times": {"this_property": ["The learned potential PET-OMat, relaxations of a supercell with an antisite pair (140 atoms, 4 defect positions): 47 s on 16 vCPUs (Intel Xeon).", "r²SCAN relaxation in a fixed cell, 5 runs (140 atoms, 9 k-points, 4 steps): 45 to 95 s each on 16 vCPUs (AMD EPYC), summing to 6.0 min.", "r²SCAN single point, 12 runs (140 atoms): from 38 s (16 k-points) to 2.5 min (9 k-points, spin-polarised) on 16 vCPUs, summing to 19 min.", "r²SCAN single point, 2 runs (20 atoms): 6 s (63 k-points) and 8 s (112 k-points) on 4 vCPUs (AMD EPYC).", "Together these used 7.0 vCPU-hours.", "Its runs, timed or not, include those on the perfect crystal."]}}